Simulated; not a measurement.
{"formula": "RhPdPtSn", "space_group": "F-43m", "property": "plasma frequency and Fermi velocity", "method": {"name": "r²SCAN", "program": "The DFT code and BoltzTraP2 26.3.1", "known_error": "In our tests on 28 metals, its plasma frequencies missed the measured ones by 13% in the median and were mostly too high, most of all in the magnets Fe and FeSn, at 1.7 and 2.6 times the measured."}, "notes": ["BoltzTraP2 interpolated the bands from 286 irreducible k-points. The sums over the Fermi surface are at 300 K, without spin–orbit coupling. The plasma frequency is Drude's, unscreened. All electrons are taken to have one mean free path λ, which isn't calculated. Correlations that make electrons heavier are left out."], "values": {"plasma_frequency_eV": 4.88, "rms_fermi_velocity_1e5_m_per_s": 6.71, "resistivity_times_mean_free_path_1e-16_ohm_m2": 14.9}, "structure": {"cell": {"a": 6.335}, "sites": [["Rh", "4a", 0, 0, 0], ["Pd", "4c", 0.25, 0.25, 0.25], ["Pt", "4b", 0.5, 0.5, 0.5], ["Sn", "4d", 0.75, 0.75, 0.75]], "relaxed_in": "r²SCAN", "starting_structure": "a calculated one from the Alexandria database"}, "ground_state": {"method": "r²SCAN", "program": "dft", "energy_above_hull_meV_per_atom": 91, "magnetic_order": "none"}, "notes_on_the_results": {"notes": ["On their own k-mesh, these sums have 0.32 states per eV and atom at the Fermi level."]}, "run_times": {"this_property": ["r²SCAN single point with band energies, 5 runs (4 atoms, 9×9×9 k-mesh): from 13 s (bands at 56 k-points) to 38 s (bands at 320 k-points) on 4 vCPUs (Intel Xeon), summing to 2.1 min.", "BoltzTraP2, band interpolation and Boltzmann transport, 3 runs (4 atoms, 5 bands): from 7 s (120 irreducible k-points) to 9 s (286 irreducible k-points) on 4 vCPUs (AMD EPYC), summing to 25 s.", "Together these used 10 vCPU-minutes."]}}